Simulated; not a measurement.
{"formula": "CaCr2(P2O7)2", "space_group": "P1", "property": "relaxed structure and formation energy", "method": {"name": "r²SCAN+U (U = 1 eV on Cr)", "program": "dft", "known_error": "On oxides and halides with a U in our tests, it missed measured formation enthalpies by 0.03 eV per atom and volumes by 1% on average. Its competing phases and elements may have used any of our builds. Put on one zero, their energies agreed within 0.13 meV per atom in nine of ten, but about one magnetic run in fifty ended in another state."}, "notes": ["The hull is built from a list of measured and predicted phases of these elements, in the same method. Most of those were relaxed by a learned potential and then loosely by DFT, which in a few left the potential's cell as it was.", "The energies of the metals with a U, and of O₂, F₂ and Cl₂, each have a shift that is fitted to measured formation enthalpies.", "A label such as Cr1 counts that element's sites, in the structure's order.", "The formation energy is relative to fcc Ca, Cr's fitted energy, black P (measured enthalpies usually start from red P or else from white P, which lies higher) and O₂'s fitted energy.", "Its gap is called direct or indirect in the zone of the magnetic cell, which is twice as large as the crystal's primitive cell and folds its bands.", "In our tests on oxides, the gap in r²SCAN with a U missed measured ones by 0.5 eV on average, and was about as often too wide as too narrow.", "r²SCAN+U can choose the wrong magnetic order, or give one to a crystal that really has none."], "caution": "Some of these results are doubtful; see the notes after them.", "structure": {"cell": {"a": 6.924, "b": 6.311, "c": 6.276, "alpha": 82.14, "beta": 86.53, "gamma": 65.06}, "sites": [["Ca", "1a", 0.1058, -0.0685, 0.0736], ["Cr", "1a", 0.4111, 0.2113, 0.2358], ["Cr", "1a", 0.9873, 0.3667, 0.5239], ["P", "1a", 0.4342, 0.0797, 0.7537], ["P", "1a", 0.5484, 0.6293, 0.2782], ["P", "1a", 0.8425, 0.9439, 0.4922], ["P", "1a", 0.9493, 0.4965, 1.0077], ["O", "1a", -0.0252, 0.6882, 0.4615], ["O", "1a", 0.0169, 0.6866, 0.9353], ["O", "1a", 0.0776, 0.3265, 0.2088], ["O", "1a", 0.3139, 0.2405, 0.5475], ["O", "1a", 0.3566, 0.8961, 0.8263], ["O", "1a", 0.4139, 0.893, 0.2785], ["O", "1a", 0.3924, 0.5334, 0.2212], ["O", "1a", 0.4377, 0.2273, 0.9243], ["O", "1a", 0.6754, 0.9542, 0.6757], ["O", "1a", 0.68, 0.5034, 0.477], ["O", "1a", 0.7095, 0.6041, 0.0812], ["O", "1a", 0.7202, 0.0776, 0.2824], ["O", "1a", 0.9636, 0.3343, 0.842], ["O", "1a", 0.9883, 0.0525, 0.5456]], "relaxed_in": "r²SCAN+U (U = 1 eV on Cr)", "before_relaxation": {"source": "a calculated one from the Materials Project", "space_group": "P1", "cell": {"a": 6.35, "b": 6.434, "c": 7.124, "alpha": 83.61, "beta": 89.15, "gamma": 68.27}, "sites": [["Ca", "1a", 0, 0, 0], ["Cr", "1a", 0.4401, 0.1597, 0.18], ["Cr", "1a", 0.9529, 0.4153, 0.5791], ["P", "1a", 0.4367, 0.0751, 0.7622], ["P", "1a", 0.5404, 0.6198, 0.2642], ["P", "1a", 0.8449, 0.9499, 0.4982], ["P", "1a", 0.9469, 0.5002, 0.9956], ["O", "1a", 0.0001, 0.7021, 0.5099], ["O", "1a", 0.0496, 0.6651, 0.9233], ["O", "1a", 0.1066, 0.2868, 0.1219], ["O", "1a", 0.2821, 0.2888, 0.6409], ["O", "1a", 0.3256, 0.9168, 0.8372], ["O", "1a", 0.3783, 0.87, 0.2394], ["O", "1a", 0.4281, 0.4687, 0.1967], ["O", "1a", 0.568, 0.1277, 0.9265], ["O", "1a", 0.6329, 0.9504, 0.6227], ["O", "1a", 0.6467, 0.5415, 0.4613], ["O", "1a", 0.7445, 0.6223, 0.1261], ["O", "1a", 0.7559, 0.0341, 0.2899], ["O", "1a", 0.8483, 0.4083, 0.8397], ["O", "1a", 0.951, 0.1008, 0.5748]]}}, "values": {"formation_energy_eV_per_atom": -2.604, "energy_above_hull_meV_per_atom": 19, "band_gap_eV": 2.88, "gap_is_direct": true, "least_direct_gap_eV": 2.88, "density_g_per_cm3": 3.32, "volume_Å3_per_atom": 11.73, "magnetic_order": "antiferromagnetic", "kind_of_order_is_decided_in_this_method": true, "net_moment_μB_per_formula_unit": 0.0, "dimensions_of_bonding": 3, "is_polar": true, "nearest_neighbours_Å": {"P–O": 1.47, "Cr–O": 1.95, "Ca–O": 2.18}, "neighbours": {"Ca": "8 O at 2.18 to 3.00 Å [1 more O at 3.13 Å]", "Cr1 and Cr2": "6 O at 1.95 to 2.12 Å [CrO₆ octahedron, angles 78 to 101°]", "P1, P2, P3 and P4": "4 O at 1.47 to 1.60 Å", "O1 and O12": "1 P at 1.52 to 1.55 Å, 1 Cr at 1.97 to 1.98 Å (P–O–Cr 127 to 144°) and 1 Ca at 2.74 to 3.00 Å", "O2 and O5": "1 P at 1.47 to 1.48 Å and 1 Ca at 2.18 to 2.22 Å", "O3": "1 P at 1.58 Å, 2 Cr at 2.05 and 2.12 Å and 1 Ca at 2.67 Å", "O4": "1 P at 1.57 Å and 2 Cr at 2.04 and 2.06 Å", "O6, O7 and O13": "1 P at 1.52 to 1.53 Å, 1 Cr at 1.97 to 1.98 Å (P–O–Cr 133 to 146°) and 1 Ca at 2.46 to 2.57 Å", "O8, O10 and O14": "1 P at 1.51 to 1.52 Å and 1 Cr at 1.95 to 1.97 Å (P–O–Cr 131 to 138°)", "O9 and O11": "2 P at 1.57 to 1.60 Å (146 to 147° apart)"}, "shortest_distances_of_other_pairs_Å": {"Ca–P": 3.09, "Cr–Cr": 3.2, "Ca–Cr": 3.54}, "lowest_mixture_of_other_formulas": [{"formula": "Cr2P4O13", "space_group": "P2_1/c", "share_of_atoms": 0.452, "formation_energy_eV_per_atom": -2.445, "structure_is_from": "the Materials Project"}, {"formula": "CrPO4", "space_group": "Imma", "share_of_atoms": 0.286, "formation_energy_eV_per_atom": -2.47, "structure_is_from": "the Materials Project"}, {"formula": "Ca2P2O7", "space_group": "P4_1", "share_of_atoms": 0.262, "formation_energy_eV_per_atom": -3.098}], "energy_above_that_mixture_meV_per_atom": 19}, "notes_on_the_results": {"notes": ["DFT reaches this structure both by itself and after a learned potential has taken the relaxation's first steps. No distortion of lower symmetry was looked for, except any that an order of spins or orbitals brings, so the crystal may be unstable against one.", "The crystal's relaxation moved far from the starting structure.", "Through its 8 O, Ca shares edges with 1 Cr and 3 P, and corners with 5 Cr and 2 P. Through its 6 O, Cr1 shares edges with 1 Ca and 1 Cr, and corners with 2 Ca and 6 P. Through its 6 O, Cr2 shares an edge with 1 Cr, and corners with 3 Ca and 6 P. Through its 4 O, P1 shares corners with 1 Ca, 3 Cr and 1 P (P–O–P 147°). Through their 4 O, P2 and P3 each share an edge with 1 Ca, and corners with 3 Cr and 1 P (P–O–P 146 to 147°). Through its 4 O, P4 shares an edge with 1 Ca, and corners with 1 Ca, 3 Cr and 1 P (P–O–P 146°).", "No other structure of this formula was found to lie lower.", "Occupations of the d shells' natural orbitals, out of 1 for each spin, with U = 1 eV on Cr: Cr1, majority 0.98 × 3, 0.28, 0.27 and minority 0.22, 0.21, 0.09, 0.08, 0.07; Cr2, majority 0.98 × 3, 0.28, 0.26 and minority 0.22, 0.21, 0.09, 0.08, 0.07."]}, "run_times": {"relaxation_and_ground_state": ["The learned potential PET-OMat, first guess at the structure, which DFT may not use (21 atoms): 17 s on 4 vCPUs (AMD EPYC).", "r²SCAN+U single point, 32 runs (spin-polarised): from 9 s (21 atoms, 36 k-points, light settings) to 73 s (42 atoms, 90 k-points) on 16 vCPUs (AMD EPYC), summing to 9.6 min.", "r²SCAN+U single point (21 atoms, 36 k-points, light settings): 20 s on 4 vCPUs (AMD EPYC).", "r²SCAN+U relaxation, 3 runs (21 atoms, spin-polarised): from 15 s (36 k-points, 2 steps) to 29 s (48 k-points, 6 steps) on 16 vCPUs (AMD EPYC), summing to 64 s.", "r²SCAN+U single point with band energies, 2 runs (42 atoms, 90 k-points, spin-polarised): 2.4 min (bands at 45 k-points) and 2.9 min (bands at 111 k-points) on 16 vCPUs (AMD EPYC).", "Together these used 4.3 vCPU-hours."]}}